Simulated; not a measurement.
{"formula": "Tl2PbUBr8", "space_group": "P-1", "property": "Bader charges", "method": {"name": "r²SCAN+U (U = 1 eV on uranium), with Bader's analysis of the density", "program": "our DFT code", "known_error": "In our tests on over 100 crystals, our DFT code's and VASP's mean charges of an element differed by 0.01 e in the median, and by about 0.3 e at most, in perchlorates, where our DFT code's match a calculation with all the electrons."}, "notes": ["A Bader charge is not an oxidation state: in a salt it's usually smaller, and in an alloy it also counts how the atoms share the space.", "Our own script averages the atoms' charges, and gives any maximum of the density on a bond between two like atoms of a non-metal or metalloid to those atoms.", "The values leave out spin–orbit coupling.", "The remaining notes are on the crystal's structure and ground state.", "The ground state's moments on uranium are the spins alone, without the orbital moments that spin–orbit coupling brings. The real moments on uranium, and their order, may be quite different, or they may vanish.", "An order of f orbitals can distort a crystal far more here than it really does.", "Without spin–orbit coupling, the gap in r²SCAN+U of a compound of Pb, Bi or Po can be far wider than the real one, as it is in PbTe and Bi₂Te₃.", "With spin–orbit coupling a gap in r²SCAN+U is usually too narrow, so it needn't be nearer the real one than the gap without.", "r²SCAN+U can choose the wrong magnetic order, or give one to a crystal that really has none."], "caution": "The crystal's structure or ground state is in some doubt; see the notes after the results.", "structure": {"cell": {"a": 7.307, "b": 8.011, "c": 8.897, "alpha": 74.88, "beta": 72.97, "gamma": 73.8}, "sites": [["Tl", "2i", 0.4348, 0.3752, 0.2764], ["Pb", "1a", 0, 0, 0], ["U", "1b", 0, 0, 0.5], ["Br", "2i", 0.1721, 0.6458, 0.5557], ["Br", "2i", 0.2118, 0.6257, 0.0236], ["Br", "2i", 0.2497, 0.0742, 0.6535], ["Br", "2i", 0.2632, 0.0489, 0.1957]], "relaxed_in": "r²SCAN+U (U = 1 eV on uranium)", "starting_structure": "a calculated one from the Alexandria database"}, "values": {"mean_charges_e": {"Tl": 0.71, "Pb": 1.23, "U": 2.25, "Br": -0.61}, "mean_basin_volumes_Å3": {"Tl": 34.0, "Pb": 26.2, "U": 20.3, "Br": 41.2}}, "ground_state": {"method": "r²SCAN+U", "program": "our DFT code", "energy_above_hull_meV_per_atom": 42, "magnetic_order": "ferromagnetic", "kind_of_order_is_decided_in_this_method": false}, "notes_on_the_results": {"notes": ["The basins leave out 5% of the cell, where the density is under 0.001 electrons per bohr³.", "The remaining notes are on the crystal's structure and ground state.", "The crystal's relaxation moved far from the starting structure.", "The crystal's relaxation began in space group P2/m with 12 atoms in the primitive cell, and didn't keep that symmetry.", "The magnetic order is undecided, since the lowest states are too close to rank with confidence."]}, "run_times": {"this_property": ["Our DFT code, r²SCAN+U single point with Bader charges (12 atoms, 80 k-points, spin-polarised): 33 s on 16 vCPUs (AMD EPYC)."]}}